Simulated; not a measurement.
{"formula": "Ti5Os4Be", "space_group": "P4/mmm", "property": "optical response and colour of a metal", "method": {"name": "r²SCAN", "program": "dft", "known_error": "In our tests on 21 metals, its reflectance near 633 nm missed the measured one by 4 percentage points in the median, but by 19 to 28 in copper, TiN and AuAl₂, and in an earlier test by 38 in VN."}, "notes": ["The spectrum is that of independent particles, without local fields or spin–orbit coupling. The free electrons' damping isn't calculated, but taken as 0.1 eV. The transitions between bands are smeared by 0.1 eV, and their lifetimes, which would smooth peaks and dips, are left out.", "A reflectance is a flat surface's at normal incidence, and the colour is that of its mirror reflection in daylight. They and ε are means over polarisations. The film is free-standing and has that mean ε, and the sunlight is AM1.5G. The sphere is far smaller than the wavelength, and a value for a range is a mean over photon energy.", "The lowest plasmon is taken as the first energy at which ε₁ rises through zero with an ε₂ under 2, or under 5 if that zero is sharp. The strongest peak of energy loss can lie far higher. Over 8 eV ε₁ often grazes zero, so the plasmon can be many eV wide, and another zero could have counted. Its energy hasn't been tested against measurement."], "structure": {"cell": {"a": 3.073, "c": 15.088}, "sites": [["Ti", "1a", 0, 0, 0], ["Ti", "2g", 0, 0, 0.2041], ["Ti", "2g", 0, 0, 0.4071], ["Os", "2h", 0.5, 0.5, 0.1025], ["Os", "2h", 0.5, 0.5, 0.3079], ["Be", "1d", 0.5, 0.5, 0.5]], "relaxed_in": "r²SCAN", "starting_structure": "a calculated one from the Alexandria database"}, "values": {"unscreened_plasma_energy_of_free_electrons_eV": 2.7, "least_unscreened_plasma_energy_over_polarisations_eV": 2.2, "polarisation_of_plasmon_and_onset": "across c", "lowest_plasmon_eV": 14.67, "interband_onset_eV": null, "reflectance_percent": {"450 nm": 61, "550 nm": 57, "633 nm": 56, "650 nm": 56}, "permittivity_at_633_nm": {"ε1": 28, "ε2": 30}, "interband_ε2": {"0.5 eV": 44, "0.75 eV": 17, "1 eV": 12, "1.25 eV": 11, "1.5 eV": 17, "2 eV": 30, "3 eV": 32, "5 eV": 14}, "colour_CIELAB": {"L*": 80, "a*": 0, "b*": -3, "C*": 3}, "sunlight_absorbed_by_an_opaque_piece_percent": 46, "daylight_through_a_10_nm_film_percent": 11, "width_of_hyperbolic_range_eV": 0.0, "absorption_of_a_small_sphere_in_water_um2_per_um3": {"400 to 700 nm": 5.7, "700 to 1350 nm": 2.1}, "mean_interband_ε2_from_800_to_2500_nm": 17}, "ground_state": {"method": "r²SCAN", "program": "dft", "energy_above_hull_meV_per_atom": 13, "magnetic_order": "none"}, "notes_on_the_results": {"notes": ["The free electrons' plasma energy is 2.70 eV (2.9 across c and 2.2 along c). The plasmon is given for light polarised across c, where the crystal conducts best. That polarisation's ε₁ first rises through zero at 0.69 eV, but with an ε₂ of 18 that is too damped to count as a plasmon. The lowest zero that is sharp, or has little loss, is the plasmon at 14.67 eV.", "Up to 8 eV, the mean ε₂ of the transitions between bands has a local peak of 39 at 2.6 eV. For light polarised across c, the ε₂ of the transitions between bands is already over 1 at 0.3 eV, the lowest energy that is looked at, so no onset is given. A clear window, in which it stays under 1 just above the plasmon, is looked for only where the plasmon lies under 5 eV.", "Between 0.5 and 5 eV, a small sphere of it in water absorbs with its most prominent peak at 0.72 eV, where its cross-section for each volume is 3.6 μm² per μm³ and ε is 3.4 + 16i for the polarisation that absorbs most. By 5 eV that cross-section has risen further, to 34. The sphere's plasmon needs ε₁ near −3.5 and a small ε₂.", "From 3.38 eV to 3.52 eV, ε₁ is negative for one polarisation and positive for another, and that is the widest of several such stretches. But to count as hyperbolic it has to be larger in size than ε₂ in both, and no such range is 0.05 eV wide. Within that stretch it comes nearest at 3.42 eV, where ε is 0.66 + 27i across c and −0.82 + 30i along c."]}, "run_times": {"this_property": ["r²SCAN single point with independent-particle optics (10 atoms, 392 k-points, 154 bands, k·p interpolation between the k-points): 2.0 min on 4 vCPUs (Intel Xeon)."]}}